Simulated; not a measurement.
{"formula": "Rh3Al", "space_group": "P6_3/mmc", "property": "Bader charges", "method": {"name": "r²SCAN, with Bader's analysis of the density", "program": "our DFT code", "known_error": "In our tests on over 100 crystals, our DFT code's and VASP's mean charges of an element differed by 0.01 e in the median, and by about 0.3 e at most, in perchlorates, where our DFT code's match a calculation with all the electrons."}, "notes": ["A Bader charge is not an oxidation state: in a salt it's usually smaller, and in an alloy it also counts how the atoms share the space.", "Our own script averages the atoms' charges, and gives any maximum of the density on a bond between two like atoms of a non-metal or metalloid to those atoms.", "Electrons between the atoms, as in an electride, count as an atom's unless the density has a maximum there."], "caution": "The crystal's structure or ground state is in some doubt; see the notes after the results.", "values": {"mean_charges_e": {"Rh": -0.67, "Al": 2.02}, "mean_basin_volumes_Å3": {"Rh": 16.4, "Al": 5.4}}, "structure": {"cell": {"a": 5.4, "c": 4.33}, "sites": [["Rh", "6h", 0.8327, 0.6654, 0.25], ["Al", "2c", "1/3", "2/3", 0.25]], "relaxed_in": "r²SCAN", "starting_structure": "a calculated one from the Open Quantum Materials Database"}, "ground_state": {"method": "r²SCAN", "program": "our DFT code", "energy_above_hull_meV_per_atom": 82, "magnetic_order": "none"}, "notes_on_the_results": {"notes": ["The remaining notes are on the crystal's structure and ground state.", "Another structure of this formula, one built by analogy with a form of Rh₃Ga, in space group I4/mmm, lies 15 meV per atom below the crystal."]}, "run_times": {"this_property": ["Our DFT code, r²SCAN single point with Bader charges (8 atoms, 972 k-points): 26 s on 4 vCPUs (Intel Xeon)."]}}